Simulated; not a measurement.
{"formula": "Sr2AgZnN", "space_group": "P2_1/m", "property": "orbital make-up of the electronic states", "method": {"name": "r²SCAN, with Löwdin's projections of the states", "program": "our DFT code", "known_error": "In our tests on 61 crystals, our DFT code and VASP agreed within 0.05 eV on a centre and 1 point on a share nine times in ten, but another choice of orbitals often changes a share by 10 to 60% of itself, and typically moves a centre by 0.1 eV, or by 0.3 for an early metal's d and 0.7 for a metal's p."}, "notes": ["Our DFT code projects the states on free atoms' orbitals, made orthogonal by Löwdin's method, and our own script averages over energy, so counts and shares are approximate.", "A shell's centre is the mean energy of the middle 80% of its filled states, over all its element's atoms, and its marks are the means around their 10% and 90% points. Its count includes its share of the bonds, so a formally empty shell has one too.", "What a shell has below the lowest energy that is counted, as in the 2s bands of N, O and F, is left out, so its count can be short.", "In our tests against measurement (in arXiv:1505.05245 and arXiv:2007.11150), r²SCAN put the d states of Zn and Cd 1.6 to 3.2 eV too high.", "Energies are from the Fermi level, and states are counted down to −12 eV, or −17 for Zn 3d. A shell may have gaps between its marks, so its centre is a mean and needn't be a level. Weight in a distant band can pull a mark far out, and the centre too.", "Densities of states are of both spins, and are converged to about 5%, except beside narrow peaks and in dips. Those at the Fermi level are averaged over about 0.1 eV, so beside a steep edge they take in its tail.", "The empty d shell of Sr is projected on for the shares, and not for the counts.", "The d shell of Sr is wide enough to take in part of the neighbours' states, so its weight at the Fermi level can be too high."], "caution": "Some of these results are doubtful; see the notes after them.", "values": {"filled_shells": {"Ag 4d": {"electrons_per_atom": 9.9, "centre_eV": -5.05, "lower_mark_eV": -5.6, "upper_mark_eV": -4.7}, "Zn 3d": {"electrons_per_atom": 10.0, "centre_eV": -7.42, "lower_mark_eV": -7.5, "upper_mark_eV": -7.0}, "N 2p": {"electrons_per_atom": 4.8, "centre_eV": -2.37, "lower_mark_eV": -4.2, "upper_mark_eV": -1.4}}, "states_at_the_fermi_level_per_eV_per_atom": 0.35, "mean_states_per_eV_per_atom_in_ranges_from_the_fermi_level": {"−1.5 to 0 eV": 0.27, "−0.3 to 0 eV": 0.35, "0 to 0.3 eV": 0.43, "0 to 1.5 eV": 0.44}, "shares_at_the_fermi_level_percent": {"Sr 4d": 45, "N 2p": 12, "Ag 4d": 1, "Zn 3d": 1, "the rest": 40}, "states_at_the_fermi_level_per_eV_per_atom_of_its_element": {"Sr 4d": 0.4, "Ag 4d": 0.025, "Zn 3d": 0.013, "N 2p": 0.21}}, "structure": {"cell": {"a": 7.294, "b": 4.031, "c": 8.62, "beta": 108.68}, "sites": [["Sr", "2e", 0.1876, 0.25, 0.3738], ["Sr", "2e", 0.1912, 0.25, 0.9618], ["Ag", "2e", 0.6804, 0.25, 0.303], ["Zn", "2e", 0.5478, 0.25, 0.7492], ["N", "2e", 0.8253, 0.25, 0.8339]], "relaxed_in": "r²SCAN", "starting_structure": "a calculated one from the Alexandria database"}, "ground_state": {"method": "r²SCAN", "program": "our DFT code", "energy_above_hull_meV_per_atom": 68, "magnetic_order": "none"}, "notes_on_the_results": {"notes": ["Within 1.5 eV of the Fermi level the density of states, per eV and atom and averaged over about 0.1 eV, is highest (0.63) at +0.35 eV. It stays above half of that from −0.58 to +0.58 eV. Within 1.5 eV of the Fermi level it is lowest (0.039) at the lower end of that range.", "The rest of the states lies in shells that aren't named, such as most elements' outer s, or in no orbital, as between the atoms. At the Fermi level it is so large that the named shells are a poor description. Most metals' empty p shells aren't projected on, so their neighbours' counts and shares take in part of that weight."]}, "run_times": {"this_property": ["Our DFT code, r²SCAN single point with density of states, 2 runs (10 atoms, 225 k-points, 1,280-point k-mesh for the density of states): 32 to 52 s each on 16 vCPUs (AMD EPYC).", "Of these, the runs added for the analysis of the shells (methods run: r²SCAN) used 14 vCPU-minutes.", "Of these, the runs added for the analysis of the Fermi level (methods run: r²SCAN) used 8.5 vCPU-minutes.", "A calculation may also rest on runs that weren't added for it."]}}